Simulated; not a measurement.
{"formula": "CaZnSi2O6", "space_group": "C2/c", "property": "doping limits", "method": {"name": "r²SCAN supercells of the charged native defects, at one k-point, corrected for their size, and set against HSE06's band edges", "program": "VASP 6.6.1, with our DFT code for the band edges and the permittivity, and pydefect 0.10.1 for the correction", "known_error": "Where two crystals' limits differed by 0.75 eV or more, the one with the lower value had reached the higher measured carrier density in 26 of 26 p-type pairs, mostly against three oxides, and 36 of 47 n-type ones, and in wide gaps the limits can be too hopeful by 0.7 eV or more."}, "notes": ["The limits are from vacancies of Ca, Zn, Si and O; interstitial Ca, Zn, Si and O; the antisites O on Ca, O on Zn, O on Si, Ca on O, Zn on O, Si on O, Si on Ca, Si on Zn and Zn on Si. Net charges are in brackets, with any spin. With its electrons paired, each is taken at its usual charges, or, if it has none, at growing charges of both signs, up to one that is too great for it, and beyond 4 only as far as its ions' full charges lead. Unpaired electrons are tried where one of those states has a level for them. A listed state needn't be the defect's stable one anywhere in the gap, and at a high charge may include carriers that the host traps beside it. The supercell has 80 atoms, and its images lie 9.8 Å apart. There, at one mean-value k-point, away from Γ, VASP relaxed 144 defect structures with PBEsol, and then, with r²SCAN, each defect's best at each charge that it held. A relaxation stops, often at its first step in the second functional, once it is predicted to gain under 4 meV more in the first or 8 meV in the second, and that gain is counted. One that runs out of steps may have up to 50 meV left. The size correction (after Kumagai and Oba) uses a static permittivity of 8.1 to 10.8 by axis.", "A limit is the Fermi level at which the first of these native defects costs nothing, and says nothing of whether a dopant dissolves or is shallow.", "The remaining notes are on the crystal's structure and ground state.", "The gap in r²SCAN is typically 20 to 30% too narrow, by our tests."], "caution": "Some of these results are doubtful; see the notes after them.", "structure": {"cell": {"a": 9.815, "b": 8.95, "c": 5.256, "beta": 105.93}, "sites": [["Ca", "4e", 0, 0.2009, 0.25], ["Zn", "4e", 0, 0.5943, 0.25], ["Si", "8f", 0.2136, 0.0927, 0.7699], ["O", "8f", 0.1164, 0.4111, 0.1439], ["O", "8f", 0.1396, 0.2492, 0.6775], ["O", "8f", 0.1499, 0.0186, 0.005]], "relaxed_in": "r²SCAN", "starting_structure": "a measured one from the Crystallography Open Database"}, "values": {"host_band_gap_eV": 6.17, "p_type_limit_above_valence_band_eV": 1.26, "n_type_limit_below_conduction_band_eV": 1.65, "growth_for_these_limits": "the best for each doping", "are_only_lower_bounds": true}, "ground_state": {"method": "r²SCAN", "program": "our DFT code", "energy_above_hull_meV_per_atom": 10, "magnetic_order": "none"}, "notes_on_the_results": {"notes": ["Aligned by the mean electrostatic potential, HSE06's valence-band top lies 0.92 eV below r²SCAN's, and its conduction-band bottom 0.29 eV above r²SCAN's, whose gap is 4.97 eV with the supercell's settings. The chemical potentials are bounded by the crystal's competing phases, calculated in our DFT code with r²SCAN at 0 K, and by O₂ at 1000 K and 1 bar, with free energies from CODATA and the NIST-JANAF tables. Any lower form of its own formula is ignored. These energies put the crystal 10 meV per atom above its competing phases of other formulas, which is within the functional's error, so it is taken as level with them, which narrows the chemical potentials' range or fixes them.", "p-type limit: 1.26 eV, counted from the valence-band top into the gap. With the Fermi level there, Si on Zn (2+) costs nothing. This is with chemical potentials, counted from the elements at 0 K, of −6.22 eV for Ca, −2.29 eV for Zn, −6.86 eV for Si and −1.10 eV for O, in equilibrium with O₂ gas at 1000 K and 1 bar, solid SiO₂ from the Materials Project, solid CaSiO₃ from the Materials Project and solid Zn₂SiO₄ from the Materials Project.", "In that growth, with the Fermi level at the valence-band top, the formation energies, in the order in which the donors would pin it, are −2.52 eV for Si on Zn (2+), −2.36 eV for the O vacancy (2+), −1.43 eV for Si on Ca (2+), −2.54 eV for Ca on O (4+), −2.36 eV for Zn on O (4+), −0.65 eV for interstitial Zn (2+), −1.31 eV for Si on O (6+), −0.83 eV for interstitial Si (4+), −0.14 eV for Zn on O (3+, spin 1/2), −0.09 eV for interstitial Ca (2+), 0.39 eV for Si on O (5+, spin 1/2), 1.45 eV for Si on O (4+), 1.92 eV for interstitial Si (3+, spin 1/2), 2.05 eV for Ca on O (3+, spin 1/2), 2.17 eV for Zn on O (2+), 5.54 eV for Si on O (3+, spin 1/2), 2.45 eV for Si on Ca (+, spin 1/2), 5.19 eV for Ca on O (2+), 7.12 eV for Si on O (2+), 3.67 eV for interstitial Zn (+, spin 1/2), 7.47 eV for O on Zn (2+), 5.66 eV for O on Si (+, spin 1/2), 6.17 eV for Zn on O (+, spin 1/2), 6.79 eV for O on Zn (+, spin 1/2), 10.10 eV for Ca on O (+, spin 1/2) and 11.86 eV for Si on O (+, spin 1/2). Where a defect costs more at a greater charge, by these energies it never takes that charge with the Fermi level in the gap. Si on Zn (2+) has 6 O at 1.81 to 1.87 Å, where Zn had 6 O at 2.07 to 2.16 Å.", "n-type limit: 1.65 eV, counted from the conduction-band bottom into the gap. With the Fermi level there, the Ca vacancy (2−) costs nothing. This is with chemical potentials, counted from the elements at 0 K, of −3.93 eV for Ca, 0.00 eV for Zn, −2.29 eV for Si and −3.39 eV for O, in equilibrium with elemental Zn, solid SiO₂ from the Materials Project, solid CaSiO₃ from the Materials Project and solid Zn₂SiO₄ from the Materials Project.", "In that growth, with the Fermi level at the conduction-band bottom, the formation energies, in the order in which the acceptors would pin it, are −3.30 eV for the Ca vacancy (2−), −2.42 eV for Zn on Si (2−), −2.07 eV for the Zn vacancy (2−), −2.87 eV for O on Ca (4−), −2.62 eV for O on Zn (4−), −1.28 eV for interstitial O (2−), −1.88 eV for the Si vacancy (4−), −0.47 eV for O on Ca (3−, spin 1/2), 0.09 eV for O on Zn (3−, spin 1/2), 0.30 eV for the Si vacancy (3−, spin 1/2), 1.63 eV for O on Si (4−), 3.98 eV for Zn on O (4−), 2.22 eV for O on Ca (2−), 3.68 eV for O on Si (3−, spin 1/2), 2.62 eV for O on Zn (2−), 1.34 eV for Zn on Si (−, spin 1/2), 4.34 eV for Zn on O (3−, spin 1/2), 7.22 eV for Si on O (4−), 2.08 eV for interstitial O (−, spin 1/2), 4.27 eV for Zn on O (2−), 6.59 eV for Si on O (3−, spin 1/2), 2.32 eV for the Ca vacancy (−, spin 1/2), 9.68 eV for Ca on O (4−), 5.23 eV for Si on O (2−), 6.11 eV for O on Si (2−), 9.83 eV for Ca on O (3−, spin 1/2), 3.41 eV for the Zn vacancy (−, spin 1/2), 8.74 eV for Ca on O (2−), 5.16 eV for Zn on O (−, spin 1/2), 6.32 eV for O on Ca (−, spin 1/2), 6.56 eV for Si on O (−, spin 1/2), 8.07 eV for O on Zn (−, spin 1/2), 9.06 eV for O on Si (−, spin 1/2) and 9.38 eV for Ca on O (−, spin 1/2). Where a defect costs more at a greater charge, by these energies it never takes that charge with the Fermi level in the gap. For O on Si (6−) and a lower form of Ca on O (4−) there is only a rough estimate from PBEsol, by which each would pin the Fermi level later. Around the Ca vacancy (2−), its 8 nearest O (at first 2.33 to 2.74 Å away) move by up to 0.3 Å outwards.", "HSE06 often falls short in a gap this wide. DD-RSH-CAM, a hybrid whose exact exchange follows the crystal's screening in r²SCAN, puts the band edges 8.3 eV apart, by our DFT code and without spin–orbit coupling. In oxides that is often 0.5 eV or more too wide. With its edges in place of HSE06's, the same defects would give a p-type limit of 2.83 eV and an n-type limit of 2.23 eV. That can't be trusted across so large a difference, but the limits from HSE06 are probably too hopeful.", "O on Ca (2+), O on Ca (+), O on Zn (4+), O on Zn (3+) and O on Si (2+) are left out, since each doesn't hold that charge here, and takes electrons from the valence band or from distant atoms. Whether a defect holds a charge was tested only in PBEsol or r²SCAN, so a state that is left out might be held with the Fermi level between r²SCAN's band edge and HSE06's. A hole or an electron in a wide orbital that is made of a band's own states is taken to move with that band's edge from r²SCAN to HSE06. The formation energies above include that change, which is 0.92 eV for O on Zn (+, spin 1/2), 0.92 eV for the Ca vacancy (−, spin 1/2), 0.92 eV for the Zn vacancy (−, spin 1/2) and 0.92 eV for O on Zn (−, spin 1/2)."]}, "run_times": {"this_property": ["Our DFT code, r²SCAN single point (20 atoms, 45 k-points): 12 s on 4 vCPUs (AMD EPYC).", "Our DFT code, HSE06 single point with band energies (20 atoms, 30 k-points, bands at 2 k-points): 49 s on 16 vCPUs (AMD EPYC).", "Our DFT code, r²SCAN single point with band energies (20 atoms, 90 k-points, bands at 4 k-points): 29 s on 4 vCPUs (AMD EPYC).", "Our DFT code, r²SCAN DFPT Γ-point phonons, permittivity and Born charges with their ground state (20 atoms, 45 k-points, further k-points of its own for the field's response): 28 s on 16 vCPUs (AMD EPYC).", "pydefect, finite-size charge corrections, 204 runs: 2 to 3 s each on 4 vCPUs, summing to 9.3 min.", "Our DFT code, r²SCAN DFPT permittivity and Born charges with their ground state (20 atoms, 45 k-points, further k-points of its own for the field's response): 17 s on 16 vCPUs (AMD EPYC).", "Our DFT code, RPA@r²SCAN dielectric matrix at one q-point with its ground state (20 atoms, 2 k-points, 926 empty bands, 150 eV screening cutoff): 19 s on 16 vCPUs (AMD EPYC).", "Our DFT code, DD-RSH-CAM single point (20 atoms, 30 k-points): 52 s on 16 vCPUs (AMD EPYC).", "Our DFT code, DD-RSH-CAM's screened stand-in single point with band energies (20 atoms, 30 k-points, bands at 2 k-points): 76 s on 16 vCPUs (AMD EPYC).", "Its runs, timed or not, include those on the perfect crystal, and any on an element, but not those behind its hull of competing phases."]}}